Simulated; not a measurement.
{"material": "amorphous As₁₂Se₈₈", "family": "selector and phase-change alloys", "design": {"base": "Se", "second": "As", "second_percent": 12, "third": null, "third_percent": 0, "fourth": null, "fourth_percent": 0}, "nominal_atomic_percent": {"As": 12.0, "Se": 88.0}, "method": "A learned potential (a NEP) cooled 6 melts of about 100 atoms (starting temperature 1200 K) at 0.7 K/ps, under 0.3 GPa, and another, PET-MAD, annealed them. r²SCAN+rVV10 then relaxed each glass's atoms and volume at 0 K. The melts were cooled under a load, which was chosen to bring six trial glasses near their measured densities. So fast a quench leaves more disorder than a real glass has, and the composition may really crystallise or unmix. VASP then calculated the cells in r²SCAN+rVV10 at one k-point, without spin. A learned potential proposes how the ions follow a strain or a field, and directions in which it slides are pinned. That can leave one cell's modulus a fifth too high. The moduli are Voigt's averages, an upper bound. Neighbours are counted within 0.4 Å of the sum of their covalent radii but not across four-membered rings, and their means are over the atoms. The mean bond length averages each kind of bond's median. The formation energy is from the elements' crystals and molecules, with no correction. The electrons' responses are plain r²SCAN's. The spectrum is of independent electrons on a finer mesh, with the empty bands raised by HSE06's shift. Tauc's line is fitted where α is 100,000 to 400,000 per cm. The index is at 1550 nm, from that spectrum alone. The index leaves out the defects' absorption, below the Tauc gap or under 0.25 eV in r²SCAN. A nearly gapless cell's index can be a fifth from the others'.", "check_against_measurements": {"summary": "Against measurements on chalcogenide films and glasses, this method's mean error, and its root-mean-square error in a change, were: density 3% low and 4% (32 cases, and 1 with no value); Young's modulus 14% low and 20% (32 cases); index 7% high and 11% (18 cases); dielectric constant κ 4% high and 24% (8 cases, and 2 with no value); Tauc gap 22% low and 29% (27 cases). Over amorphous materials of all sorts, they were 1% high and 2% for 50 bond lengths, and 1% high and 13% for 53 coordination numbers. Between like materials the Tauc gap did no better than predicting no change. There were too few cases to judge dielectric constant κ. No formation energy or thermal conductivity was compared.", "properties": {"density": {"bar": "met", "least_change_taken_as_resolved": "10%"}, "Young's modulus": {"bar": "missed, with an error in a change of 20%, against a bar of 13% and 44% for predicting no change", "least_change_taken_as_resolved": "22%"}, "refractive index": {"bar": "missed, with an error in a change of 11%, against a bar of 3.5% and 22% for predicting no change", "least_change_taken_as_resolved": "13%"}, "mean bond length": {"bar": "missed, with an error in a change of 2.7% among films, against a bar of 2% and 22% for predicting no change", "least_change_taken_as_resolved": "4%"}, "mean coordination number": {"bar": "missed, with an error in a change of 13% (15% among films), against a bar of 10% and 69% for predicting no change", "least_change_taken_as_resolved": "17%"}}, "failed": {"Tauc gap, between like materials": "an error in a change of 29%, against a bar of 9% and 24% for predicting no change"}}, "remarks": ["Tauc's line is fitted to the cells' mean r²SCAN spectrum of independent electrons, raised by that much, where α is 100,000 to 400,000 cm⁻¹."], "density_g_per_cm3": {"mean": 4.247, "standard_error": 0.025, "cells": 6}, "youngs_modulus_gpa": {"mean": 12.133, "standard_error": 0.576, "cells": 6}, "refractive_index": {"mean": 2.715, "standard_error": 0.02, "cells": 4}, "static_dielectric_constant": {"mean": 8.497, "standard_error": 0.066, "cells": 2}, "tauc_gap_ev": {"mean": 1.408, "standard_error": 0.037, "cells": 4}, "mean_coordination": {"mean": 2.113, "standard_error": 0.004, "cells": 6}, "mean_bond_length_angstrom": {"mean": 2.381, "standard_error": 0.001, "cells": 6}, "formation_energy_ev_per_atom": {"mean": 0.061, "standard_error": 0.002, "cells": 6}, "neighbours": {"As": {"Se": {"number": 3.014, "median_distance_angstrom": 2.428}}, "Se": {"As": {"number": 0.411, "median_distance_angstrom": 2.428}, "Se": {"number": 1.58, "median_distance_angstrom": 2.356}}}, "spectrum": {"note": "Near and below the gap it includes the defect states that so fast a quench leaves.", "photon_energy_ev": [0.4, 0.9, 1.4, 1.9, 2.4, 2.9, 3.4, 3.9, 4.4], "epsilon_2": [0.0, 1.742, 0.389, 1.042, 4.551, 6.683, 8.086, 8.493, 8.33]}, "notes_on_the_results": {"remarks": ["Cell 1 gave no response to a field. Its gap in r²SCAN is under 0.25 eV, which is too narrow for a finite field.", "Cell 4 gave no response to a field. Its gap in r²SCAN is under 0.25 eV, which is too narrow for a finite field.", "HSE06's highest filled and lowest empty levels at Γ, which may be a defect's, lie 0.27, 1.81, 1.90, 0.17 eV apart in the cells. It puts the six levels on each side of the gap 0.54 eV further apart, on average, than r²SCAN does.", "The cells' own indices are 2.754, 2.674, 2.690, 2.743, and those cells' mean density is 4.270 g/cm³."]}, "run_times": ["melt and quench on a learned NEP in LAMMPS, and an anneal on PET-MAD-S 1.6, 6 runs (100 atoms): 654 to 970 s each on 4 vCPUs (AMD EPYC, Intel Xeon).", "r²SCAN+rVV10 relaxation in VASP, 6 runs (100 atoms): 592 to 973 s each on 16 vCPUs (Intel Xeon).", "r²SCAN response to a field in VASP, with no result, 2 runs: 60 to 95 s each on 16 vCPUs (AMD EPYC).", "r²SCAN+rVV10 elastic constants in VASP, 6 runs (100 atoms): 674 to 1,179 s each on 16 vCPUs (AMD EPYC, Intel Xeon).", "HSE06 levels in VASP, 4 runs (100 atoms): 171 to 1,158 s each on 16 vCPUs (AMD EPYC, Intel Xeon).", "r²SCAN optical spectrum in VASP, 4 runs (100 atoms): 440 to 683 s each on 16 vCPUs (Intel Xeon).", "r²SCAN response to a field in VASP, 2 runs (100 atoms): 1,107 to 1,236 s each on 16 vCPUs (Intel Xeon).", "r²SCAN+rVV10 force constants in VASP, 2 runs (100 atoms): 375 to 419 s each on 16 vCPUs (Intel Xeon)."]}